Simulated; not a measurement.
{"formula": "Sr6Bi2AsP", "space_group": "P2_1/c", "property": "effective masses", "method": {"name": "r²SCAN+rVV10 without spin–orbit coupling or phonons, as the bare bands' conductivity masses, averaged over each edge's carriers at 300 K", "program": "The DFT code and BoltzTraP2 26.3.1", "known_error": "Without spin–orbit coupling, masses in compounds of Tl, Pb, Bi, Po or At can be far off, and in our tests on two lead chalcogenides were about four times the measured ones or more."}, "notes": ["A carrier's mass is the harmonic mean over directions.", "The distance to the next band is the least at one k-point, among the states within 0.1 eV of the edge.", "Spin–orbit coupling on its heavy atoms can change the masses markedly.", "The remaining notes are on the crystal's structure and ground state.", "Without spin–orbit coupling, the gap in r²SCAN+rVV10 of a compound of Pb, Bi or Po can be far wider than the real one, as it is in PbTe and Bi₂Te₃.", "With spin–orbit coupling a gap in r²SCAN+rVV10 is usually too narrow, so it needn't be nearer the real one than the gap without."], "structure": {"cell": {"a": 7.91, "b": 8.39, "c": 13.8, "beta": 124.96}, "sites": [["Sr", "4e", 0.136, 0.1923, 0.4429], ["Sr", "4e", 0.2541, 0.6968, 0.4422], ["Sr", "4e", 0.3669, 0.0479, 0.2524], ["Bi", "4e", 0.2286, 0.0711, 0.7499], ["As", "2a", 0, 0, 0], ["P", "2d", 0.5, 0, 0.5]], "relaxed_in": "r²SCAN+rVV10", "starting_structure": "a calculated one from the Alexandria database"}, "values": {"electron_mass_mₑ": 0.16, "electron_masses_by_direction_mₑ": {"along b": 0.14, "across that direction": 0.17}, "electron_density_of_states_mass_mₑ": 0.15, "effective_density_of_conduction_states_at_300_K_per_cm3": 1.5e+18, "conduction_bottom_at": "Γ", "distance_to_the_next_conduction_band_eV": 0.48, "hole_mass_mₑ": 1.1, "hole_masses_by_direction_mₑ": {"at 7° from the normal to the ab plane": 0.62, "along b": 1.3, "at 7° from a": 2.4}, "hole_density_of_states_mass_mₑ": 1.1, "effective_density_of_valence_states_at_300_K_per_cm3": 3e+19, "valence_top_at": "Γ", "distance_to_the_next_valence_band_eV": 0.0}, "ground_state": {"method": "r²SCAN+rVV10", "program": "dft", "energy_above_hull_meV_per_atom": 4, "magnetic_order": "none"}, "run_times": {"this_property": ["r²SCAN+rVV10 single point with band energies, 6 runs (20 atoms, 18 k-points): from 12 s (bands at 25 k-points) to 77 s (bands at 256 k-points) on 16 vCPUs (AMD EPYC), summing to 5.0 min.", "BoltzTraP2, band interpolation and Boltzmann transport (20 atoms, 9 bands, 560 irreducible k-points): 12 s on 4 vCPUs (AMD EPYC).", "Together these used 82 vCPU-minutes."]}}